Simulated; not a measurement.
{"formula": "Nb6WMo", "space_group": "Amm2", "property": "plasma frequency and Fermi velocity", "method": {"name": "r²SCAN", "program": "The DFT code and BoltzTraP2 26.3.1", "known_error": "In our tests on 28 metals, its plasma frequencies missed the measured ones by 13% in the median and were mostly too high, most of all in the magnets Fe and FeSn, at 1.7 and 2.6 times the measured."}, "notes": ["BoltzTraP2 interpolated the bands from 1658 irreducible k-points. The sums over the Fermi surface are at 300 K, without spin–orbit coupling. The plasma frequency is Drude's, unscreened. All electrons are taken to have one mean free path λ, which isn't calculated. Correlations that make electrons heavier are left out."], "values": {"plasma_frequency_eV": 7.03, "rms_fermi_velocity_1e5_m_per_s": 5.6, "resistivity_times_mean_free_path_1e-16_ohm_m2": 6.16, "lowest_plasma_frequency_eV": 6.32, "highest_plasma_frequency_eV": 8.09, "resistivity_times_mean_free_path_along_best_axis_1e-16_ohm_m2": 4.81, "resistivity_times_mean_free_path_along_worst_axis_1e-16_ohm_m2": 7.25}, "structure": {"cell": {"a": 4.673, "b": 6.535, "c": 9.088}, "sites": [["Nb", "2a", 0, 0, 0], ["Nb", "2b", 0.5, 0, 0.2479], ["Nb", "4d", 0, 0.2451, 0.7481], ["Nb", "4e", 0.5, 0.2462, 0.498], ["W", "2a", 0, 0, 0.4968], ["Mo", "2b", 0.5, 0, 0.7475]], "relaxed_in": "r²SCAN", "starting_structure": "a calculated one from the Alexandria database"}, "ground_state": {"method": "r²SCAN", "program": "dft", "energy_above_hull_meV_per_atom": 19, "magnetic_order": "none"}, "notes_on_the_results": {"notes": ["The plasma frequency is 8.09 eV along b, 6.55 along a and 6.32 along c, with a root mean square of 7.03. On their own k-mesh, these sums have 1.05 states per eV and atom at the Fermi level.", "The resistivity times λ is 4.81 × 10⁻¹⁶ Ω m² along b, 7.11 along c and 7.25 along a, with a harmonic mean of 6.16."]}, "run_times": {"this_property": ["r²SCAN single point with band energies (8 atoms, 336 k-points, bands at 96 k-points): 22 s on 4 vCPUs (AMD EPYC).", "r²SCAN single point with band energies, 7 runs (8 atoms, 336 k-points): from 13 s (bands at 244 k-points) to 24 s (bands at 829 k-points) on 16 vCPUs (AMD EPYC), summing to 2.2 min.", "BoltzTraP2, band interpolation and Boltzmann transport, 4 runs (8 atoms, 9 bands): from 8 s (96 irreducible k-points) to 21 s (1,658 irreducible k-points) on 4 vCPUs (AMD EPYC), summing to 50 s.", "Together these used 41 vCPU-minutes."]}}